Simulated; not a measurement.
{"material": "amorphous Y₂O₃", "defect": "Y vacancy", "method": "These results are calculated by density functional theory, in the hybrid HSE06 unless a key names another functional. The film is modelled by 6 periodic cells, with no surface, which were chosen from 12 for a low energy and a wide gap. First the learned potential PET-MAD-S 1.6 quenched them from the melt at about 600 K/ps, with springs to keep hot anions from pairing. r²SCAN then aged each by keeping whichever of over 100 local disturbances lowered it, and r²SCAN+rVV10 relaxed it to zero stress. Plain r²SCAN then relaxed its atoms once more. Each site is a random Y atom of a cell. The film only relaxes about the defect, and isn't melted or annealed with it. The search can move the defect by a bond or more, and to another place at each charge. Our plane-wave PAW DFT code relaxed each charge at fixed volume and spin, first in r²SCAN (500 eV) from distorted starts and from the neighbouring charges' structures, and then in HSE06 (450 eV) from the best of those, at the k-point (¼, ¼, ¼), with Γ too for the band edges. Spin–orbit coupling and zero-point motion are left out. Charged cells have Kumagai and Oba's correction, and vertical levels that of Gake et al., both in our own code, with the film's dielectric constants from perturbation theory in r²SCAN, at Γ in one to three of its cells.", "known_error": "In our tests, mostly on vacancies, H and main-group guests in oxides and nitrides, a site's thermodynamic level in HSE06 moved by 0.05 eV in VASP at the same structures (root mean square), by 0.2 in a cell four times as large, and by 0.2 with 60% more starts, which moved a mean of six sites by 0.1. Most hardly moved, and a few by 1 eV or more. Those starts moved HSE06's vertical levels by 0.4 eV, and formation energies in both HSE06 and r²SCAN by 0.2, apart from two sites in Si₃N₄. Where we compared them, HSE06's gaps of such cells lay from about 1.5 eV under measured ones (SiO₂ and AlN) to about 1 over (Nb₂O₅), so whether a level near an edge is in a real film's gap isn't settled.", "check_against_measurements": "In HSE06, eleven vertical levels in amorphous oxides were 0.9 eV from measured absorption, photoemission and detrapping energies (root mean square), which misses our bar of 0.6, though an absorption also has the attraction that these leave out. The error in a change was 1.2 eV, against 2.1 for predicting none. HSE06's thermodynamic levels in two silicate glasses failed against redox potentials in melts: under 80% of pairs were in order, and changes were worse than predicting none. A melt compensates each charge and these cells don't, and the errors follow the defect's charge, by about 1 eV for each unit.", "definitions": "A level is the Fermi level at which two relaxed charges are equal in energy, whatever barrier lies between them. A vertical level keeps the atoms of its first charge, and has no attraction between electron and hole. Each method's edges are its own highest filled and lowest empty levels of the same cell with nothing added. They can be tail states, and they and the film's own traps can lie on the miscoordinated atoms that a fast quench leaves. U is the level at which a charge gains an electron less that at which it loses one. It is given only at sites where every carrier is on or beside the defect, so its mean needn't be the difference of the mean levels. A carrier counts as spread if under about half of it lies in a sphere of 15 atoms' volume. So small a cell can't hold a shallow, hydrogen-like state. A state with no unpaired electron is spin-restricted. Each method has its own state of each charge, which is the lowest that it found, except that one with a spread carrier has to be 0.7 eV lower to count, and one with a carrier trapped elsewhere 0.5 eV. Charges that weren't tried can be lower, as the film itself can trap further carriers. A bond is any contact within 0.45 Å of the covalent radii's sum that no third atom bridges at over 80°. Formation energies have the Fermi level at the method's own valence edge, and exchange atoms with hcp Y. They leave out what the glass itself gained, where undoing the defect shows a gain. An atom's spin or share is that in its Voronoi cell.", "charges_tried": ["−1", "−2", "−3"], "site": "4 of 6", "place_angstrom": [11.37, 10.82, 10.29], "bonds_of_the_Y_that_was_there_in_r2scan": "O at 2.17, O at 2.32, O at 2.32, O at 2.33, O at 2.34, O at 2.35 Å", "the_host_cells_atoms_by_number_of_bonds_in_r2scan": {"O": {"3": 7, "4": 48, "5": 8}, "Y": {"5": 6, "6": 29, "7": 7}}, "structure_before_relaxing_made_from_the_r2scan_host": {"lattice_angstrom": [[11.594, -0.158, -0.03], [-0.158, 11.712, -0.091], [-0.03, -0.091, 11.628]], "positions_angstrom": {"O1": [4.39, 6.68, 3.9], "O2": [10.88, 5.79, 2.07], "O3": [1.93, 5.05, 7.48], "O4": [9.68, 0.1, 11.37], "O5": [0.72, 8.98, 9.62], "O6": [5.37, 1.79, 9.56], "O7": [0.29, 10.9, 3.52], "O8": [0.18, 8.76, 1.19], "O9": [7.73, 2.77, 11.01], "O10": [10.01, 2.57, 5.03], "O11": [1.14, 5.57, 4.32], "O12": [6.66, 1.87, 1.87], "O13": [0.48, 2.6, 2.66], "O14": [7.68, 0.02, 6.76], "O15": [8.54, 6.79, 9.41], "O16": [3.58, 3.66, 2.06], "O17": [2.38, 5.71, 10.26], "O18": [1.54, 11.53, 9.18], "O19": [6.56, 8.72, 9.88], "O20": [8.72, 8.84, 0.97], "O21": [1.76, 1.7, 5.58], "O22": [1.97, 10.77, 6.44], "O23": [4.76, 10.24, 6.23], "O24": [10.82, 11.15, 5.95], "O25": [6.28, 10.77, 0.53], "O26": [9.21, 3.2, 2.23], "O27": [9.63, 9.56, 9.36], "O28": [0.84, 0.33, 0.73], "O29": [6.23, 0.5, 4.26], "O30": [7.48, 0.05, 9.66], "O31": [5.68, 4.64, 11.5], "O32": [7.42, 6.74, 3.65], "O33": [5.56, 7.8, 0.81], "O34": [5.82, 6.02, 9.13], "O35": [4.19, 10.88, 9.27], "O36": [10.77, 8.25, 3.87], "O37": [3.43, 8.11, 9.63], "O38": [5.31, 9.52, 3.33], "O39": [3.22, 0.29, 3.03], "O40": [2.27, 8.83, 3.68], "O41": [8.28, 9.53, 3.79], "O42": [7.39, 3.72, 4.83], "O43": [11.19, 6.35, 10.61], "O44": [7.76, 6.03, 6.47], "O45": [10.81, 8.04, 6.69], "O46": [4.17, 4.03, 8.59], "O47": [10.67, 3.0, 10.52], "O48": [2.32, 2.97, 11.19], "O49": [10.62, 0.36, 8.65], "O50": [9.75, 0.49, 2.88], "O51": [7.94, 8.93, 6.53], "O52": [10.19, 5.5, 5.2], "O53": [8.29, 3.45, 8.44], "O54": [8.42, 5.64, 0.22], "O55": [2.51, 6.45, 1.53], "O56": [10.79, 5.18, 8.13], "O57": [5.07, 7.06, 6.66], "O58": [4.27, 4.22, 5.29], "O59": [1.73, 2.42, 8.47], "O60": [4.15, 0.89, 0.37], "O61": [2.11, 7.94, 6.68], "O62": [3.02, 9.3, 0.65], "O63": [4.23, 1.31, 7.05], "Y64": [3.68, 6.21, 8.37], "Y65": [5.33, 0.02, 2.38], "Y66": [9.11, 1.6, 9.6], "Y67": [3.55, 0.23, 5.35], "Y68": [3.92, 8.02, 2.21], "Y69": [0.77, 7.26, 2.89], "Y70": [1.0, 4.16, 9.49], "Y71": [9.22, 10.59, 7.34], "Y72": [4.72, 9.48, 10.86], "Y73": [3.13, 3.23, 6.86], "Y74": [3.54, 4.79, 0.21], "Y75": [6.14, 3.82, 9.36], "Y76": [6.92, 7.51, 7.88], "Y77": [3.85, 8.34, 5.41], "Y78": [7.03, 8.42, 2.4], "Y79": [6.1, 5.54, 5.08], "Y80": [0.47, 6.19, 6.41], "Y81": [2.49, 9.68, 8.36], "Y82": [10.52, 1.73, 1.11], "Y83": [9.99, 10.01, 2.58], "Y84": [6.73, 6.69, 10.93], "Y85": [9.45, 4.77, 9.9], "Y86": [1.67, 7.62, 11.09], "Y87": [0.85, 0.73, 7.45], "Y88": [3.23, 1.34, 9.87], "Y89": [10.04, 7.06, 0.66], "Y90": [11.47, 1.03, 4.34], "Y91": [8.06, 10.09, 10.83], "Y92": [10.78, 4.19, 3.5], "Y93": [8.01, 1.88, 3.8], "Y94": [0.48, 9.55, 5.36], "Y95": [1.67, 10.49, 1.93], "Y96": [2.44, 1.93, 1.51], "Y97": [6.29, 1.05, 11.37], "Y98": [8.94, 4.13, 6.38], "Y99": [6.71, 10.37, 5.14], "Y100": [7.39, 3.91, 1.21], "Y101": [3.11, 4.91, 3.69], "Y102": [10.52, 7.62, 8.84], "Y103": [9.03, 7.47, 5.1], "Y104": [5.82, 0.15, 8.03]}}, "gap_in_hse06_ev": 5.15, "gap_in_r2scan_ev": 4.18, "levels": [{"charges": "−1/−2", "above_valence_edge_in_hse06_ev": 1.97, "below_conduction_edge_in_hse06_ev": 3.18, "above_valence_edge_in_r2scan_ev": 0.99}, {"charges": "−2/−3", "above_valence_edge_in_hse06_ev": 1.22, "below_conduction_edge_in_hse06_ev": 3.93, "above_valence_edge_in_r2scan_ev": 0.6}, {"charges": "−1/−3", "above_valence_edge_in_hse06_ev": 1.6, "below_conduction_edge_in_hse06_ev": 3.56, "above_valence_edge_in_r2scan_ev": 0.8}], "vertical_levels": [{"from_charge": "−2", "to_charge": "−3", "above_valence_edge_in_hse06_ev": 2.86, "below_conduction_edge_in_hse06_ev": 2.3}], "u_by_charge_in_hse06_ev": {"−2": -0.75}, "states_in_hse06": [{"charge": "−1", "unpaired_electrons": 0, "carriers": "on or beside the defect", "lowest_of_the_charges_tried_at_fermi_levels": "below 1.60 eV", "formation_energy_in_r2scan_ev": 12.76, "correction_included_in_hse06_ev": 0.36, "new_bonds_between_anions": ["O5–O18 at 1.46 Å"], "other_minima": [{"uncorrected_energy_over_this_in_hse06_ev": 0.9, "unpaired_electrons": 2, "carriers": "some trapped elsewhere in the film"}], "unpaired_electrons_tried_in_either_method": [0, 2], "starts": {"HSE06": 3, "r²SCAN": 26}, "largest_force_ev_per_angstrom": 0.033, "relaxed_positions_of_atoms_that_moved_over_0.15_angstrom": {"O3": [1.87, 4.78, 7.53], "O4": [9.15, 0.45, 11.55], "O5": [0.83, 9.14, 9.38], "O6": [5.49, 1.73, 9.64], "O9": [7.7, 2.96, 10.97], "O13": [0.53, 2.67, 2.87], "O14": [7.47, 0.02, 6.62], "O18": [1.04, 10.57, 9.21], "O21": [1.7, 1.53, 5.79], "O22": [1.92, 10.58, 6.46], "O23": [4.67, 10.08, 6.27], "O27": [9.49, 9.62, 9.14], "O28": [0.86, 0.56, 1.03], "O29": [6.37, 0.41, 4.1], "O30": [7.61, 0.03, 9.44], "O43": [11.18, 6.7, 10.54], "O45": [10.91, 7.88, 6.61], "O46": [4.08, 3.89, 8.77], "O49": [10.37, 0.85, 8.18], "O55": [2.47, 6.59, 1.39], "O58": [4.23, 4.2, 5.48], "O59": [1.84, 2.0, 8.69], "O60": [4.24, 0.96, 0.49], "O61": [2.32, 7.63, 6.87], "O63": [4.37, 1.23, 6.87], "Y67": [3.43, 0.09, 5.36], "Y70": [1.1, 3.93, 9.54], "Y71": [9.04, 10.82, 7.37], "Y73": [3.14, 3.02, 6.98], "Y77": [3.83, 8.18, 5.41], "Y81": [2.73, 9.51, 8.21], "Y87": [0.74, 0.45, 7.64], "Y88": [3.44, 1.35, 10.12], "Y91": [8.19, 10.15, 10.74], "Y96": [2.45, 1.99, 1.66], "Y97": [6.61, 1.06, 11.42], "Y101": [3.09, 4.86, 3.86], "Y102": [10.43, 7.78, 8.75]}}, {"charge": "−2", "unpaired_electrons": 1, "carriers": "on or beside the defect", "formation_energy_in_r2scan_ev": 13.75, "correction_included_in_hse06_ev": 0.86, "atoms_with_most_spin": [{"atom": "O18", "spin": 0.62, "from_where_the_vacancy_was_made_angstrom": 2.0, "bonds": "Y at 2.23, Y at 2.25, Y at 2.34 Å"}, {"atom": "O5", "spin": 0.33, "from_where_the_vacancy_was_made_angstrom": 2.4, "bonds": "Y at 2.16, Y at 2.22, Y at 2.23 Å"}], "other_minima": [{"uncorrected_energy_over_this_in_hse06_ev": 0.36, "unpaired_electrons": 1}, {"uncorrected_energy_over_this_in_hse06_ev": 3.09, "unpaired_electrons": 1, "carriers": "some trapped elsewhere in the film"}], "unpaired_electrons_tried_in_either_method": [1], "starts": {"HSE06": 4, "r²SCAN": 11}, "largest_force_ev_per_angstrom": 0.029, "relaxed_positions_of_atoms_that_moved_over_0.15_angstrom": {"O3": [1.9, 4.87, 7.51], "O4": [9.36, 0.38, 11.49], "O5": [0.84, 8.96, 9.48], "O6": [5.16, 1.8, 9.62], "O9": [7.58, 2.85, 10.94], "O13": [0.54, 2.69, 2.84], "O14": [7.42, 0.01, 6.7], "O18": [1.41, 11.27, 9.26], "O21": [1.66, 1.57, 5.73], "O22": [1.86, 10.64, 6.51], "O23": [4.65, 10.16, 6.17], "O27": [9.45, 9.68, 9.13], "O28": [0.92, 0.56, 1.01], "O29": [6.48, 0.4, 4.07], "O43": [11.16, 6.56, 10.56], "O45": [10.88, 7.9, 6.66], "O46": [4.28, 4.09, 8.39], "O49": [10.29, 0.9, 8.15], "O56": [10.83, 5.03, 8.12], "O59": [1.85, 2.19, 8.6], "O61": [2.27, 7.71, 6.85], "O63": [4.35, 1.28, 6.77], "Y67": [3.36, 0.09, 5.36], "Y71": [9.04, 10.83, 7.33], "Y85": [9.5, 4.88, 9.81], "Y87": [0.7, 0.61, 7.59], "Y88": [3.11, 1.12, 10.16], "Y91": [8.16, 10.21, 10.78], "Y96": [2.48, 1.99, 1.7], "Y102": [10.5, 7.88, 8.82]}}, {"charge": "−3", "unpaired_electrons": 0, "lowest_of_the_charges_tried_at_fermi_levels": "above 1.60 eV", "formation_energy_in_r2scan_ev": 14.35, "correction_included_in_hse06_ev": 1.58, "unpaired_electrons_tried_in_either_method": [0], "starts": {"HSE06": 2, "r²SCAN": 8}, "largest_force_ev_per_angstrom": 0.01, "relaxed_positions_of_atoms_that_moved_over_0.15_angstrom": {"O4": [9.37, 0.35, 11.49], "O5": [0.83, 8.65, 9.39], "O6": [5.2, 1.83, 9.57], "O9": [7.6, 2.85, 10.93], "O13": [0.54, 2.68, 2.83], "O14": [7.48, 0.01, 6.7], "O21": [1.69, 1.6, 5.69], "O27": [9.45, 9.6, 9.13], "O28": [0.9, 0.53, 1.04], "O29": [6.48, 0.42, 4.07], "O46": [4.33, 4.14, 8.3], "O49": [10.32, 0.86, 8.18], "O59": [1.84, 2.34, 8.55], "O61": [2.21, 7.76, 6.73], "O63": [4.34, 1.31, 6.79], "Y67": [3.39, 0.13, 5.35], "Y71": [9.09, 10.79, 7.34], "Y87": [0.76, 0.66, 7.62], "Y88": [3.09, 1.15, 10.07], "Y91": [8.17, 10.19, 10.78], "Y96": [2.48, 1.96, 1.67], "Y102": [10.49, 7.77, 8.82]}}]}